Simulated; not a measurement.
{"series": "Ions by the loss of I from GaMe₃₋ₙIₙ, in the gas", "what_changes": "the number of Me ligands that I replaces, n", "about": "These values are gathered from the members' own records, and the series may have further members that aren't given here. A pair of members is compared in the methods that have both. The methods disagree on it if two put it in opposite orders, each by more than any stated margin, and it's otherwise too close to tell if one is within that margin. Signs are counted likewise. A percentage is null where the mean size is within the margin. Agreement between methods doesn't show that they're right.", "quantities": [{"quantity": "the threshold at 0 K of dissociative attachment, with the electron on what is lost, in eV", "methods_and_checks": ["A threshold is the least energy that an electron has to bring for the parts at rest, with no barrier or resonance calculated, and a negative one means that the step gives out energy. Single points in PySCF, in a triple-zeta basis with diffuse functions (quadruple zeta for CCSD(T)), on ωB97X-D3(BJ) structures, with a shared spin–orbit shift and, unless the value is vertical, zero-point energy. A member may never have been made. Each ion has the lowest form that any start reached. Other isomers weren't searched for, and may lie lower. Thresholds of attachment aren't checked against measurements."], "members": [{"member": "e⁻ + GaMe2I → GaMe2 + I⁻", "ωB97M-V": 0.43, "PBE0-D3(BJ)": 0.47, "r²SCAN-D4": 0.41, "B2GP-PLYP-D3(BJ)": 0.56, "CCSD(T)": 0.48}, {"member": "e⁻ + GaMeI2 → GaMeI + I⁻", "ωB97M-V": 0.07, "PBE0-D3(BJ)": 0.12, "r²SCAN-D4": 0.04, "B2GP-PLYP-D3(BJ)": 0.21, "CCSD(T)": 0.13}, {"member": "e⁻ + GaI3 → GaI2 + I⁻", "ωB97M-V": -0.25, "PBE0-D3(BJ)": -0.2, "r²SCAN-D4": -0.27, "B2GP-PLYP-D3(BJ)": -0.1, "CCSD(T)": -0.17}], "agreement": {"margin": 0.05, "all methods": {"on_each_member's_sign": {"agree": 2, "disagree": 0, "too_close_to_tell": 1}, "on_each_pair's_order": {"agree": 3, "disagree": 0}}, "PBE0-D3(BJ) against ωB97M-V": {"on_each_member's_sign": {"agree": 3, "disagree": 0}, "on_each_pair's_order": {"agree": 3, "disagree": 0}, "mean_difference": 0.0467, "mean_absolute_difference_as_percent_of_the_mean_size": 18.7, "mean_absolute_difference_in_changes_between_members_as_percent_of_their_mean_size": 1.5}, "r²SCAN-D4 against ωB97M-V": {"on_each_member's_sign": {"agree": 2, "disagree": 0, "too_close_to_tell": 1}, "on_each_pair's_order": {"agree": 3, "disagree": 0}, "mean_difference": -0.0233, "mean_absolute_difference_as_percent_of_the_mean_size": 9.3, "mean_absolute_difference_in_changes_between_members_as_percent_of_their_mean_size": 1.5}, "B2GP-PLYP-D3(BJ) against ωB97M-V": {"on_each_member's_sign": {"agree": 3, "disagree": 0}, "on_each_pair's_order": {"agree": 3, "disagree": 0}, "mean_difference": 0.14, "mean_absolute_difference_as_percent_of_the_mean_size": 56.0, "mean_absolute_difference_in_changes_between_members_as_percent_of_their_mean_size": 2.9}, "CCSD(T) against ωB97M-V": {"on_each_member's_sign": {"agree": 3, "disagree": 0}, "on_each_pair's_order": {"agree": 3, "disagree": 0}, "mean_difference": 0.0633, "mean_absolute_difference_as_percent_of_the_mean_size": 25.3, "mean_absolute_difference_in_changes_between_members_as_percent_of_their_mean_size": 4.4}}}, {"quantity": "the threshold at 0 K of dissociative ionisation, in eV", "methods_and_checks": ["A threshold is the least energy that an electron has to bring for the parts at rest, with no barrier or resonance calculated, and a negative one means that the step gives out energy. Single points in PySCF, in a triple-zeta basis with diffuse functions (quadruple zeta for CCSD(T)), on ωB97X-D3(BJ) structures, with a shared spin–orbit shift and, unless the value is vertical, zero-point energy. A member may never have been made. Each ion has the lowest form that any start reached. Other isomers weren't searched for, and may lie lower. The check that follows covers only the members that are marked as within it. On 16 measured thresholds of dissociative ionisation (of halomethanes, three hydrides and three carbonyls), ωB97M-V is off by a mean of 0.25 eV (2.1%), which passes the limit of 3% that was set beforehand, as do its trends."], "members": [{"member": "e⁻ + GaMe2I → GaMe2⁺ + I + 2 e⁻", "ωB97M-V": 9.24, "PBE0-D3(BJ)": 9.35, "r²SCAN-D4": 9.42, "B2GP-PLYP-D3(BJ)": 9.35, "CCSD(T)": 9.37}, {"member": "e⁻ + GaMeI2 → GaMeI⁺ + I + 2 e⁻", "ωB97M-V": 9.7, "PBE0-D3(BJ)": 9.8, "r²SCAN-D4": 9.85, "B2GP-PLYP-D3(BJ)": 9.76, "CCSD(T)": 9.76}, {"member": "e⁻ + GaI3 → GaI2⁺ + I + 2 e⁻", "ωB97M-V": 10.1, "PBE0-D3(BJ)": 10.2, "r²SCAN-D4": 10.23, "B2GP-PLYP-D3(BJ)": 10.13, "CCSD(T)": 10.1}], "agreement": {"margin": 0.05, "all methods": {"on_each_member's_sign": {"agree": 3, "disagree": 0}, "on_each_pair's_order": {"agree": 3, "disagree": 0}}, "PBE0-D3(BJ) against ωB97M-V": {"on_each_member's_sign": {"agree": 3, "disagree": 0}, "on_each_pair's_order": {"agree": 3, "disagree": 0}, "mean_difference": 0.103, "mean_absolute_difference_as_percent_of_the_mean_size": 1.1, "mean_absolute_difference_in_changes_between_members_as_percent_of_their_mean_size": 1.2}, "r²SCAN-D4 against ωB97M-V": {"on_each_member's_sign": {"agree": 3, "disagree": 0}, "on_each_pair's_order": {"agree": 3, "disagree": 0}, "mean_difference": 0.153, "mean_absolute_difference_as_percent_of_the_mean_size": 1.6, "mean_absolute_difference_in_changes_between_members_as_percent_of_their_mean_size": 5.8}, "B2GP-PLYP-D3(BJ) against ωB97M-V": {"on_each_member's_sign": {"agree": 3, "disagree": 0}, "on_each_pair's_order": {"agree": 3, "disagree": 0}, "mean_difference": 0.0667, "mean_absolute_difference_as_percent_of_the_mean_size": 0.7, "mean_absolute_difference_in_changes_between_members_as_percent_of_their_mean_size": 9.3}, "CCSD(T) against ωB97M-V": {"on_each_member's_sign": {"agree": 3, "disagree": 0}, "on_each_pair's_order": {"agree": 3, "disagree": 0}, "mean_difference": 0.0633, "mean_absolute_difference_as_percent_of_the_mean_size": 0.7, "mean_absolute_difference_in_changes_between_members_as_percent_of_their_mean_size": 15.1}}}, {"quantity": "the threshold at 0 K of dissociative attachment, with the electron on what remains, in eV", "methods_and_checks": ["A threshold is the least energy that an electron has to bring for the parts at rest, with no barrier or resonance calculated, and a negative one means that the step gives out energy. Single points in PySCF, in a triple-zeta basis with diffuse functions (quadruple zeta for CCSD(T)), on ωB97X-D3(BJ) structures, with a shared spin–orbit shift and, unless the value is vertical, zero-point energy. A member may never have been made. Each ion has the lowest form that any start reached. Other isomers weren't searched for, and may lie lower. Thresholds of attachment aren't checked against measurements."], "members": [{"member": "e⁻ + GaMe2I → GaMe2⁻ + I", "ωB97M-V": 2.38, "PBE0-D3(BJ)": 2.56, "r²SCAN-D4": 2.53, "B2GP-PLYP-D3(BJ)": 2.54, "CCSD(T)": 2.37}, {"member": "e⁻ + GaMeI2 → GaMeI⁻ + I", "ωB97M-V": 0.86, "PBE0-D3(BJ)": 1.1, "r²SCAN-D4": 1.1, "B2GP-PLYP-D3(BJ)": 1.09, "CCSD(T)": 0.93}, {"member": "e⁻ + GaI3 → GaI2⁻ + I", "ωB97M-V": -0.54, "PBE0-D3(BJ)": -0.3, "r²SCAN-D4": -0.29, "B2GP-PLYP-D3(BJ)": -0.27, "CCSD(T)": -0.42}], "agreement": {"margin": 0.05, "all methods": {"on_each_member's_sign": {"agree": 3, "disagree": 0}, "on_each_pair's_order": {"agree": 3, "disagree": 0}}, "PBE0-D3(BJ) against ωB97M-V": {"on_each_member's_sign": {"agree": 3, "disagree": 0}, "on_each_pair's_order": {"agree": 3, "disagree": 0}, "mean_difference": 0.22, "mean_absolute_difference_as_percent_of_the_mean_size": 17.5, "mean_absolute_difference_in_changes_between_members_as_percent_of_their_mean_size": 2.1}, "r²SCAN-D4 against ωB97M-V": {"on_each_member's_sign": {"agree": 3, "disagree": 0}, "on_each_pair's_order": {"agree": 3, "disagree": 0}, "mean_difference": 0.213, "mean_absolute_difference_as_percent_of_the_mean_size": 16.9, "mean_absolute_difference_in_changes_between_members_as_percent_of_their_mean_size": 3.4}, "B2GP-PLYP-D3(BJ) against ωB97M-V": {"on_each_member's_sign": {"agree": 3, "disagree": 0}, "on_each_pair's_order": {"agree": 3, "disagree": 0}, "mean_difference": 0.22, "mean_absolute_difference_as_percent_of_the_mean_size": 17.5, "mean_absolute_difference_in_changes_between_members_as_percent_of_their_mean_size": 3.8}, "CCSD(T) against ωB97M-V": {"on_each_member's_sign": {"agree": 3, "disagree": 0}, "on_each_pair's_order": {"agree": 3, "disagree": 0}, "mean_difference": 0.06, "mean_absolute_difference_as_percent_of_the_mean_size": 5.3, "mean_absolute_difference_in_changes_between_members_as_percent_of_their_mean_size": 4.5}}}]}